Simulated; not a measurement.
{"formula": "PbHoInBr6", "space_group": "P-31c", "property": "orbital make-up of the electronic states", "method": {"name": "r²SCAN+rVV10, with Löwdin's projections of the states", "program": "our DFT code", "known_error": "In our tests on 61 crystals, our DFT code and VASP agreed within 0.05 eV on a centre and 1 point on a share nine times in ten, but another choice of orbitals often changes a share by 10 to 60% of itself, and typically moves a centre by 0.1 eV, or by 0.3 for an early metal's d and 0.7 for a metal's p."}, "notes": ["Our DFT code projects the states on free atoms' orbitals, made orthogonal by Löwdin's method, and our own script averages over energy, so counts and shares are approximate.", "A shell's centre is the mean energy of the middle 80% of its filled states, over all its element's atoms, and its marks are the means around their 10% and 90% points. Its count includes its share of the bonds, so a formally empty shell has one too.", "Energies are from the valence-band top, and states are counted down to −17 eV. A shell may have gaps between its marks, so its centre is a mean and needn't be a level. Weight in a distant band can pull a mark far out, and the centre too.", "The shares of the highest filled and the lowest empty state are means over any states that are degenerate with them. Those within 0.3 eV can differ, since a flatter band nearby can outweigh that state.", "The rest of the states lies in shells that aren't named, such as most elements' outer s, or in no orbital, as between the atoms. Most metals' empty p shells aren't projected on, so their neighbours' counts and shares take in part of that weight.", "The d shell of Ho is wide enough to take in part of the neighbours' states, so its weight in the filled states can be too high.", "These states are calculated without spin–orbit coupling, which would split Br 4p, In 5p and Pb 6p.", "The remaining notes are on the crystal's structure and ground state.", "Ho is calculated as trivalent, with its 4f electrons held in the core, so their moment and levels are left out. Its PAW file is pslibrary's, regenerated with an added f projector that was set by agreement with VASP.", "The gap in r²SCAN+rVV10 is usually too narrow, but the 4f levels that are left out, above all Pr's and Tb's, can really lie inside a wide gap, and make the real one narrower still.", "With spin–orbit coupling a gap in r²SCAN+rVV10 is usually too narrow, so it needn't be nearer the real one than the gap without.", "The ground state's values with spin–orbit coupling are our DFT code's without it, plus the changes that VASP finds in r²SCAN, since our DFT code can't add it with our PAW files that hold 4f electrons in the core."], "caution": "The crystal's structure or ground state is in some doubt; see the notes after the results.", "values": {"filled_shells": {"Pb 6s": {"electrons_per_atom": 2.0, "centre_eV": -6.99, "lower_mark_eV": -8.2, "upper_mark_eV": -1.2}, "Pb 6p": {"electrons_per_atom": 1.4, "centre_eV": null, "lower_mark_eV": null, "upper_mark_eV": -2.2}, "Ho 5d": {"electrons_per_atom": 1.7, "centre_eV": null, "lower_mark_eV": null, "upper_mark_eV": -1.6}, "In 5s": {"electrons_per_atom": 1.9, "centre_eV": -2.17, "lower_mark_eV": -4.4, "upper_mark_eV": -0.2}, "In 5p": {"electrons_per_atom": 0.8, "centre_eV": null, "lower_mark_eV": null, "upper_mark_eV": -2.0}, "Br 4p": {"electrons_per_atom": 5.4, "centre_eV": -2.4, "lower_mark_eV": -3.7, "upper_mark_eV": -1.3}}, "shares_within_0.3_eV_of_the_valence_band_top_percent": {"Br 4p": 46, "In 5s": 45, "Ho 5d": 3, "Pb 6s": 2, "Pb 6p": 1, "the rest": 3}, "shares_within_0.3_eV_of_the_conduction_band_bottom_percent": {"Pb 6p": 34, "In 5p": 28, "Ho 5d": 21, "Br 4p": 7, "the rest": 10}, "shares_of_the_highest_filled_state_percent": {"Br 4p": 53, "In 5s": 34, "Pb 6s": 7, "Ho 5d": 2, "the rest": 3}, "shares_of_the_lowest_empty_state_percent": {"Pb 6p": 50, "In 5p": 30, "Br 4p": 9, "the rest": 11}}, "structure": {"cell": {"a": 7.524, "c": 13.342}, "sites": [["Pb", "2c", "1/3", "2/3", 0.25], ["Ho", "2d", "2/3", "1/3", 0.25], ["In", "2b", 0, 0, 0], ["Br", "12i", 0.024, 0.3772, 0.6281]], "relaxed_in": "r²SCAN+rVV10", "starting_structure": "a calculated one from the Alexandria database"}, "ground_state": {"method": "r²SCAN+rVV10", "program": "our DFT code", "energy_above_hull_meV_per_atom": 33, "magnetic_order_without_4f_moments": "none"}, "notes_on_the_results": {"notes": ["Part of Pb 6p lies far down, among the s bands, which pull its lower mark down to −14.6 eV, and can pull its centre too, which comes out at −4.36 eV, so neither is given as a value.", "Part of Ho 5d lies far down, among the s bands, which pull its lower mark down to −14.2 eV, and can pull its centre too, which comes out at −3.97 eV, so neither is given as a value.", "Part of In 5p lies far down, among the s bands, which pull its lower mark down to −14.6 eV, and can pull its centre too, which comes out at −4.80 eV, so neither is given as a value.", "The remaining notes are on the crystal's structure and ground state.", "The ground state's band edges weren't searched for again with spin–orbit coupling, so its gap with that may be too wide."]}, "run_times": {"this_property": ["Our DFT code, r²SCAN+rVV10 single point with density of states (18 atoms, 48 k-points, 405-point k-mesh for the density of states): 46 s on 16 vCPUs (Intel Xeon)."]}}